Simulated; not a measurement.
{"formula": "NaGeTeO5", "space_group": "C2/c", "property": "plasma frequency and Fermi velocity", "method": {"name": "r²SCAN", "program": "The DFT code and BoltzTraP2 26.3.1", "known_error": "In our tests on 28 metals, its plasma frequencies missed the measured ones by 13% in the median and were mostly too high, most of all in the magnets Fe and FeSn, at 1.7 and 2.6 times the measured."}, "notes": ["BoltzTraP2 interpolated the bands from 2352 irreducible k-points. The sums over the Fermi surface are at 300 K, without spin–orbit coupling. The plasma frequency is Drude's, unscreened. All electrons are taken to have one mean free path λ, which isn't calculated. Correlations that make electrons heavier are left out."], "caution": "Some of these results are doubtful; see the notes after them.", "structure": {"cell": {"a": 6.891, "b": 9.005, "c": 7.505, "beta": 115.18}, "sites": [["Na", "4e", 0, 0.3307, 0.25], ["Ge", "4e", 0, 0.6833, 0.25], ["Te", "4a", 0, 0, 0], ["O", "4e", 0, 0.0717, 0.25], ["O", "8f", 0.109, 0.2071, 0.62], ["O", "8f", 0.1878, 0.4388, 0.9195]], "relaxed_in": "r²SCAN", "starting_structure": "a calculated one from the Alexandria database"}, "values": {"plasma_frequency_eV": 1.43, "rms_fermi_velocity_1e5_m_per_s": 3.9, "resistivity_times_mean_free_path_1e-16_ohm_m2": 99.6, "lowest_plasma_frequency_eV": 0.63, "highest_plasma_frequency_eV": 2.24, "resistivity_times_mean_free_path_along_best_axis_1e-16_ohm_m2": 43.8, "resistivity_times_mean_free_path_along_worst_axis_1e-16_ohm_m2": 402}, "ground_state": {"method": "r²SCAN", "program": "dft", "energy_above_hull_meV_per_atom": 111, "magnetic_order": "none"}, "notes_on_the_results": {"notes": ["The plasma frequency is 2.24 eV at 4° from c, 0.86 along b and 0.63 at 4° from the normal to the bc plane, with a root mean square of 1.43. On their own k-mesh, these sums have 0.068 states per eV and atom at the Fermi level.", "The resistivity times λ is 43.8 × 10⁻¹⁶ Ω m² at 4° from c, 207 along b and 402 at 4° from the normal to the bc plane, with a harmonic mean of 99.6.", "In this method it has few carriers, whose number rests on a slight overlap of the bands, so these figures are only rough.", "The remaining notes are on the crystal's structure and ground state.", "By the formula's charges, its Te has a partly filled s shell, so in the real crystal those ions may split into two valences and open a gap. In our tests BaBiO₃, SrBiO₃ and BiO₂ were metals with one Bi site, but had gaps in lower forms with two."]}, "run_times": {"this_property": ["r²SCAN single point with band energies, 8 runs (16 atoms, 245 k-points): from 13 s (bands at 114 k-points) to 66 s (bands at 1,176 k-points) on 16 vCPUs (Intel Xeon), summing to 4.4 min.", "BoltzTraP2, band interpolation and Boltzmann transport, 4 runs (16 atoms, 2 bands): from 3 s (114 irreducible k-points) to 28 s (2,352 irreducible k-points) on 4 vCPUs (AMD EPYC), summing to 39 s.", "Together these used 73 vCPU-minutes."]}}